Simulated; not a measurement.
{"formula": "ZnGa2S4", "space_group": "I-4", "property": "Seebeck coefficient against doping and temperature", "of": {"carriers": "electrons"}, "method": {"name": "Boltzmann equation at a constant relaxation time, on r²SCAN's bands with spin–orbit coupling", "program": "The DFT code and BoltzTraP2 26.3.1"}, "notes": ["BoltzTraP2 interpolated the bands from 340 k-points that symmetry leaves distinct, and misses further points near the edges by about 1 meV.", "Each mass is that of one parabolic band with as many electrons and the same conductivity or Seebeck coefficient.", "The values without an axis are for grains of all orientations side by side.", "While one sign of carrier conducts, the coefficient depends on how the relaxation time changes with energy, and not on its length. The second set of values has scattering in proportion to the density of states, which in doped crystals missed measurements by more, nearly always falling short, and sometimes had the wrong sign.", "Doping only moves the Fermi level in the static crystal's bands, which is crude at 10²¹ per cm³. Phonon drag and polarons are left out, and whether the crystal can be so doped or so heated isn't calculated.", "The remaining notes are on the crystal's structure and ground state.", "The gap in r²SCAN is typically 20 to 30% too narrow, by our tests."], "caution": "Some of these results are doubtful; see the notes after them.", "structure": {"cell": {"a": 5.311, "c": 10.399}, "sites": [["Zn", "2a", 0, 0, 0], ["Ga", "2b", 0, 0, 0.5], ["Ga", "2c", 0, 0.5, 0.25], ["S", "8g", 0.241, 0.2503, 0.6301]], "relaxed_in": "r²SCAN", "starting_structure": "a calculated one from the Materials Project"}, "values": {"net_doping_per_cm3": [1e+18, 1e+19, 1e+20, 1e+21], "seebeck_coefficient_microvolt_per_K": {"300 K": [-316, -138, -38, null], "600 K": [-409, -219, -82, null], "900 K": [-472, -280, -130, null]}, "seebeck_coefficient_with_scattering_by_density_of_states_microvolt_per_K": {"300 K": [-265, -97, -13, null], "600 K": [-352, -165, -27, null], "900 K": [-404, -211, -48, null]}, "seebeck_coefficient_by_axis_microvolt_per_K": {"a": {"300 K": [-316, -139, -38, null], "600 K": [-409, -219, -82, null], "900 K": [-473, -280, -132, null]}, "c": {"300 K": [-316, -138, -38, null], "600 K": [-408, -218, -81, null], "900 K": [-471, -278, -127, null]}}, "conductivity_over_relaxation_time_1e18_per_ohm_m_s": {"300 K": [0.11, 1.0, 8.4, null], "600 K": [0.1, 0.97, 8.1, null], "900 K": [0.091, 0.9, 7.6, null]}, "conductivity_over_relaxation_time_by_axis_1e18_per_ohm_m_s": {"a": {"300 K": [0.11, 1.1, 8.9, null], "600 K": [0.11, 1.0, 8.6, null], "900 K": [0.097, 0.95, 8.1, null]}, "c": {"300 K": [0.095, 0.92, 7.3, null], "600 K": [0.088, 0.86, 7.1, null], "900 K": [0.08, 0.79, 6.6, null]}}, "fermi_level_above_the_conduction_band_bottom_eV": {"300 K": [-0.03, 0.06, 0.27, null], "600 K": [-0.11, 0.02, 0.26, null], "900 K": [-0.23, -0.04, 0.23, null]}, "conductivity_mass_in_electron_masses": {"300 K": [0.26, 0.27, 0.34, null], "600 K": [0.28, 0.29, 0.35, null], "900 K": [0.31, 0.31, 0.37, null]}, "seebeck_mass_in_electron_masses": {"300 K": [0.25, 0.25, 0.28, null], "600 K": [0.26, 0.26, 0.31, null], "900 K": [0.28, 0.29, 0.36, null]}, "highest_power_factor_over_relaxation_time_1e10_W_per_m_K2_s": {"300 K": 3.2, "600 K": 12, "900 K": 27}, "doping_at_that_power_factor_per_cm3": {"300 K": 4e+20, "600 K": 4e+20, "900 K": 5e+20}, "seebeck_coefficient_at_that_power_factor_microvolt_per_K": {"300 K": -37, "600 K": -69, "900 K": -98}, "with_a_coefficient_of_at_least_100_microvolt_per_K": {"highest_power_factor_over_relaxation_time_1e10_W_per_m_K2_s": {"300 K": 2.0, "600 K": 5.5, "900 K": 25}, "doping_at_that_power_factor_per_cm3": {"300 K": 1e+19, "600 K": 4e+19, "900 K": 4e+20}, "seebeck_coefficient_at_that_power_factor_microvolt_per_K": {"300 K": -134, "600 K": -130, "900 K": -100}}, "gap_of_these_bands_eV": 2.9}, "ground_state": {"method": "r²SCAN", "program": "dft", "energy_above_hull_meV_per_atom": 0, "magnetic_order": "none"}, "notes_on_the_results": {"notes": ["The bands have a gap of 2.90 eV, against a gap of 2.93 eV without spin–orbit coupling.", "Within 0.3 eV of their bottom, the conduction bands have minima at Γ (one valley).", "A null Seebeck coefficient at one doping is where the Fermi level would lie over 0.5 eV beyond the gap, which wasn't calculated.", "The highest power factor is sought among the dopings of 10¹⁷ to 10²¹ per cm³ that give the coefficient the carriers' own sign, and leave the Fermi level within 0.5 eV of the gap. At 300, 600 and 900 K it is still rising at one of those limits. At 300, 600 and 900 K its coefficient is under 100 μV/K in size, so the carriers' own conduction of heat would leave a poor thermoelectric."], "on_the_method": {"known_error": "In our only tests with gaps over 1 eV in r²SCAN, on three oxides and TiCoSb, whose gaps reach 2.2 eV, it fell short of all 14 measured coefficients, typically by a third."}}, "run_times": {"this_property": ["r²SCAN+SOC single point with band energies, 3 runs (7 atoms, 75 k-points): from 10 s (bands at 39 k-points) to 19 s (bands at 186 k-points) on 16 vCPUs (AMD EPYC), summing to 42 s.", "BoltzTraP2, band interpolation and Boltzmann transport (7 atoms, 16 bands, 340 irreducible k-points): 8 s on 4 vCPUs (Intel Xeon).", "BoltzTraP2, band interpolation and search for valleys (7 atoms, 16 bands, 340 irreducible k-points): 3 s on 4 vCPUs (Intel Xeon).", "Together these used 12 vCPU-minutes."]}}